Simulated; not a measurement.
{"formula": "K2PbSeS", "space_group": "P2_1/m", "property": "Bader charges", "method": {"name": "r²SCAN+rVV10, with Bader's analysis of the density", "program": "our DFT code", "known_error": "In our tests on over 100 crystals, our DFT code's and VASP's mean charges of an element differed by 0.01 e in the median, and by about 0.3 e at most, in perchlorates, where our DFT code's match a calculation with all the electrons."}, "notes": ["A Bader charge is not an oxidation state: in a salt it's usually smaller, and in an alloy it also counts how the atoms share the space.", "Our own script averages the atoms' charges, and gives any maximum of the density on a bond between two like atoms of a non-metal or metalloid to those atoms.", "The values leave out spin–orbit coupling.", "The remaining notes are on the crystal's structure and ground state.", "With spin–orbit coupling a gap in r²SCAN+rVV10 is usually too narrow, so it needn't be nearer the real one than the gap without."], "caution": "The crystal's structure or ground state is in some doubt; see the notes after the results.", "structure": {"cell": {"a": 8.98, "b": 4.32, "c": 9.358, "beta": 102.68}, "sites": [["K", "2e", 0.1364, 0.25, 0.3932], ["K", "2e", 0.2935, 0.25, 0.9024], ["Pb", "2e", 0.5079, 0.25, 0.3603], ["Se", "2e", 0.6398, 0.25, 0.821], ["S", "2e", 0.7885, 0.25, 0.3453]], "relaxed_in": "r²SCAN+rVV10", "starting_structure": "a calculated one from the Alexandria database"}, "values": {"mean_charges_e": {"K": 0.81, "Pb": 0.69, "Se": -1.09, "S": -1.22}, "mean_basin_volumes_Å3": {"K": 22.7, "Pb": 28.6, "Se": 45.2, "S": 40.2}}, "ground_state": {"method": "r²SCAN+rVV10", "program": "our DFT code", "energy_above_hull_meV_per_atom": 37, "magnetic_order": "none"}, "notes_on_the_results": {"notes": ["The basins leave out 10% of the cell, where the density is under 0.001 electrons per bohr³.", "The remaining notes are on the crystal's structure and ground state.", "Spin–orbit coupling narrows the gap in r²SCAN+rVV10 little, if at all. In our tests on such compounds of Pb, Bi or Po, that gap was typically 20 to 30% narrower than HSE06's, which may itself be too wide."]}, "run_times": {"this_property": ["Our DFT code, r²SCAN+rVV10 single point with Bader charges (10 atoms, 120 k-points): 12 s on 16 vCPUs (Intel Xeon)."]}}